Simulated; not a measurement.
{"formula": "HfTiAu6", "space_group": "C2/m", "property": "electric field gradients and quadrupole couplings", "method": {"name": "r²SCAN", "program": "dft", "known_error": "These runs use the DFT code's usual PAW data, as the ground state did."}, "notes": ["The gradients are for atoms at rest. Vzz is the tensor's principal value of largest size. A coupling is the size of eQVzz/h, for the isotope's tabulated quadrupole moment Q (Stone, IAEA, INDC(NDS)-0833, 2021). A site's number counts its element's sites in the structure's order.", "Spin–orbit coupling is left out, which can move the gradients at and beside Hf and Au. In our tests it moved some heavy elements' by next to nothing, and Bi's in Bi₂Se₃ by over half.", "The gradients are those of the magnetic state, whose order, uneven filling of the orbitals or slight distortion can give a site a gradient or an asymmetry that the structure's symmetry forbids. Where it makes a site's atoms differ, the largest is given. An NQR line leaves out the hyperfine field of that order, which would split it.", "The remaining notes are on the crystal's structure and ground state.", "r²SCAN can give a metal moments that are too large, or that the real one lacks, and can choose the wrong order."], "caution": "Some of these results are doubtful; see the notes after them.", "structure": {"cell": {"a": 8.865, "b": 4.255, "c": 8.483, "beta": 118.67}, "sites": [["Hf", "2a", 0, 0, 0], ["Ti", "2c", 0, 0, 0.5], ["Au", "4i", 0.2485, 0, 0.8708], ["Au", "4i", 0.2511, 0, 0.3785], ["Au", "4i", 0.4989, 0, 0.2509]], "relaxed_in": "r²SCAN", "starting_structure": "a calculated one from the Alexandria database"}, "values": {"sites": {"Hf": {"Vzz_1e21_V_per_m2": 9.34, "asymmetry": 0.03, "isotope": "177Hf", "quadrupole_coupling_size_MHz": 761, "highest_NQR_line_MHz": 163}, "Ti": {"Vzz_1e21_V_per_m2": 4.15, "asymmetry": 0.06, "isotope": "49Ti", "quadrupole_coupling_size_MHz": 24.8, "highest_NQR_line_MHz": 5.31}, "Au1": {"Vzz_1e21_V_per_m2": -7.33, "asymmetry": 0.01, "Vzz_axis": "at 47° to its shortest bond (to Ti)", "isotope": "197Au", "quadrupole_coupling_size_MHz": 97.0, "highest_NQR_line_MHz": 48.5}, "Au2": {"Vzz_1e21_V_per_m2": -5.93, "asymmetry": 0.17, "Vzz_axis": "at 47° to its shortest bond (to Au)", "isotope": "197Au", "quadrupole_coupling_size_MHz": 78.4, "highest_NQR_line_MHz": 39.4}, "Au3": {"Vzz_1e21_V_per_m2": 4.0, "asymmetry": 0.14, "Vzz_axis": "at 48° to its shortest bond (to Au)", "isotope": "197Au", "quadrupole_coupling_size_MHz": 52.9, "highest_NQR_line_MHz": 26.5}}}, "ground_state": {"method": "r²SCAN", "program": "dft", "energy_above_hull_meV_per_atom": 78, "magnetic_order": "antiferromagnetic"}, "notes_on_the_results": {"notes": ["At Au3, a coarser mesh of k-points changes the gradient by 6%.", "By Löwdin's projections in the DFT code, Au1's d orbitals hold 9.60 electrons, and dxy + dx²−y² − (dxz + dyz)/2 − dz² is +0.03, with z along the axis of Vzz; Au2's d orbitals hold 9.64 electrons, and dxy + dx²−y² − (dxz + dyz)/2 − dz² is +0.02, with z along the axis of Vzz; Au3's d orbitals hold 9.66 electrons, and dxy + dx²−y² − (dxz + dyz)/2 − dz² is −0.03, with z along the axis of Vzz. These counts move charge from anions to cations, so they compare only between sites with like neighbours, and to about 0.03 electron. A positive imbalance makes Vzz more positive, but uneven p orbitals, which aren't counted, often outweigh it.", "The gradient at Au1, Au2 and Au3 is less sure than the known error says. Those of linear gold(I) were 11 to 38% too small, and those of square-planar gold(III) up to 1.9 mm/s off, most of all where the measured one is near zero.", "At Hf and Ti, a coarser mesh of k-points may change the gradient by up to a quarter, or by 0.04 × 10²¹ V/m² where it is small."]}, "run_times": {"this_property": ["r²SCAN single point with electric field gradients (16 atoms, 750 k-points, spin-polarised): 3.5 min on 16 vCPUs (Intel Xeon).", "r²SCAN single point with electric field gradients on a coarser k-mesh as a check (16 atoms, 384 k-points, spin-polarised): 1.7 min on 16 vCPUs (Intel Xeon).", "r²SCAN single point (16 atoms, 384 k-points, spin-polarised): 3.1 min on 16 vCPUs (Intel Xeon).", "Together these used 2.2 vCPU-hours."]}}